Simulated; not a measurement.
{"formula": "Th2Cu", "space_group": "I4/mcm", "property": "Bader charges", "method": {"name": "r²SCAN, with Bader's analysis of the density", "program": "our DFT code", "known_error": "In our tests on over 100 crystals, our DFT code's and VASP's mean charges of an element differed by 0.01 e in the median, and by about 0.3 e at most, in perchlorates, where our DFT code's match a calculation with all the electrons."}, "notes": ["A Bader charge is not an oxidation state: in a salt it's usually smaller, and in an alloy it also counts how the atoms share the space.", "Our own script averages the atoms' charges, and gives any maximum of the density on a bond between two like atoms of a non-metal or metalloid to those atoms.", "Electrons between the atoms, as in an electride, count as an atom's unless the density has a maximum there.", "The values leave out spin–orbit coupling."], "caution": "The crystal's structure or ground state is in some doubt; see the notes after the results.", "values": {"mean_charges_e": {"Th": 0.51, "Cu": -1.02}, "mean_basin_volumes_Å3": {"Th": 28.6, "Cu": 19.2}}, "structure": {"cell": {"a": 7.317, "c": 5.707}, "sites": [["Th", "8h", 0.1609, 0.6609, 0], ["Cu", "4a", 0, 0, 0.25]], "relaxed_in": "r²SCAN", "starting_structure": "a measured one from the Crystallography Open Database"}, "ground_state": {"method": "r²SCAN", "program": "our DFT code", "energy_above_hull_meV_per_atom": 11, "magnetic_order": "none"}, "notes_on_the_results": {"notes": ["The remaining notes are on the crystal's structure and ground state.", "Learned potentials relaxed some other structures of this formula and put them higher, and DFT didn't calculate them, so one may still be lower."]}, "run_times": {"this_property": ["Our DFT code, r²SCAN single point with Bader charges (6 atoms, 9×9×9 k-mesh): 28 s on 4 vCPUs (AMD EPYC)."]}}